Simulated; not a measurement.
{"property": "core-level binding energies and their shifts (XPS)", "surface": "amorphous Al₂O₃ with 7.2 OH per nm²", "species": "SiCl2 (silicon dichloride), adsorbed whole. Its Si is bonded to 1 O of the surface. It accepts 1 hydrogen bond. Within the slab 1 O–H bond opened and 1 O–H bond formed.", "structure_from": "r²SCAN+rVV10 in our DFT code relaxed it, after a search with a learned potential. It's the lowest structure found in which the adsorbate stays whole, but the search also met a lower product of a reaction. In that functional it lies at -1.95 eV from the clean slab and the free adsorbate.", "series": ["Core levels after adsorption of SiCl2 on hydroxylated amorphous oxides, changing the oxide"], "slab": "The slab was cut from a glass that the learned potential PET-MAD-S 1.6 quenched from the melt, and that r²SCAN+rVV10 relaxed to zero stress. Its lower part is held, and carries three split water molecules. That potential placed the water, and annealed the slab, and r²SCAN+rVV10 then chose among several forms. Here its cell has 36 Al, 61 O, 14 H, Si and 2 Cl in all, on 1.11 nm², which makes 0.90 of the added species per nm². This is one patch of 1.1 nm² of one glass, whose sites differ from each other and from other patches'. The clean face is metastable, as a rearranged form of a slab of 111 atoms lies about 1.0 eV lower in r²SCAN+rVV10.", "definition": "A binding energy is the energy that takes one electron out of that atom's core shell, with the other electrons relaxed and the nuclei held, as in the main line of an X-ray photoelectron spectrum (XPS). It counts from the clean face's vacuum level, with the substrate's own lines held where they are on the clean face, as spectra are aligned in practice. A measured spectrum counts from the sample's Fermi level, and so lies several eV lower, so it's the distances between the lines here, the substrate's included, that compare with one. A shift is this line less the other, so that a positive one is a higher binding energy. Its initial-state part is the change in the depth of the shell's Kohn–Sham level without a hole, and its final-state part is the rest, which is negative where the hole is better screened. Satellites, multiplets and vibrations are left out.", "method": "Plane-wave PAW DFT in VASP 6.6.1, in r²SCAN, HSE06 and PBEsol, all on that one structure, with a cutoff of 450 eV, real-space projectors, Gaussian smearing of 0.05 eV, the Γ point, and the Coulomb kernel cut off across the vacuum. The PAW files are Al_GW, O, H, Si_GW and Cl_GW. Each energy is the difference of two self-consistent total energies, with and without the hole (ΔSCF). The hole is spherical and has no spin, and the rest of the core is frozen. The runs have no spin. The electron leaves the slab. Our own classical correction turns the thin slab, with a hole in every cell, into a thick solid with one hole. It treats the hole as a charge in a layered dielectric (after Komsa and Pasquarello, Phys. Rev. Lett. 110, 095505, 2013), whose permittivity is the slab's own answer to a field in r²SCAN. With a hole the bands' fillings are held, with few or no empty bands, so VASP's warnings of too few bands and of their order are expected. The energy is minimised until a step gains under 3 meV, or for at most 16 steps (twice, if those still gain over 30), in PBEsol from the ground state's orbitals, and then in each other functional from the last one's. That aims at the state which grows out of the ground state, though where the hole pulls an empty level down, electrons can drift into it. Charges are Bader's, from critic2, and count the hole's own. They're only a rough guide to a shift, since a hole makes its atom's basin swell, and the border between two atoms of one element moves easily. So a species' gain of Bader electrons overstates what the hole draws from the slab, most of all where its atom is bonded to the surface. A bond here is a distance within about 0.4 Å of the sum of two covalent radii.", "scale": "The calculation gives only differences, so each functional is made to match one measured line of each element, which no shift depends on: Si 2p3/2 at 107.1 eV in SiH4 gas (our estimate from the 107.3 eV that Ozaki et al., 2016 give for Si 2p, which we take for the doublet's centre); Cl 2p3/2 at 207.39 eV in HCl gas (as given by Beach, 1985); O 1s at 539.9 eV in H2O gas (as given by Ozaki et al., 2016); Al 2p3/2 at 72.7 eV from the Fermi level in aluminium (as given by Preobrajenski et al., 2021), with HSE06 made to match r²SCAN on AlCl3 gas instead. ", "known_errors": "Our lab check was on OH, water and small molecules on oxides, half of them on TiO₂. r²SCAN missed 14 measured shifts between two lines of one element in one sample by 0.30 eV on average, or 11% of their mean size (HSE06 by 0.31 eV and PBEsol by 0.29 eV), and by 1.1 at most, and had the right sign in 14 of the 14 of 0.2 eV or more. It missed 4 distances between lines of unlike elements by 0.34 eV on average, or 0.16% (HSE06 by 0.26 eV and PBEsol by 0.53 eV), and by 0.5 at most. That met our own marks. It had no case like this one, with such a species on this sort of substrate, so these values' errors may be larger. The scale of Al is set in a metallic crystal, and carries over to other materials less well. On such scales r²SCAN's binding energies of gases were off from measurements by -0.1 to +0.1 eV for Sn, -1.2 to -0.3 eV for Ti, -1.1 to -0.3 eV for Cr, +0.3 to +0.4 eV for Fe and +0.2 to +0.9 eV for Co (at most 0.3%), and no other element was tested. A distance between such a line and another element's has that error too, and shifts between like compounds should be surer. On the molecules by which we chose the PAW files, r²SCAN's shifts differed on average from those of all-electron PySCF, whose whole core relaxes, by 0.18 eV for Si (7%; 6 molecules; 0.11 eV in the final-state part alone), 0.09 eV for Cl (3%; 7 molecules; 0.03 eV in the final-state part alone), 0.03 eV for O (2%; 8 molecules; 0.05 eV in the final-state part alone) and 0.15 eV for Al (6%; 6 molecules; 0.09 eV in the final-state part alone). In tests on a few insulators and semiconductors, a line moved by 0.03 eV on average and 0.16 at most with the holes twice as far apart, at the same coverage (21 holes, in PBEsol); by 0.03 eV on average and 0.10 at most with a thicker slab (9 holes, in PBEsol); by 0.01 eV on average and 0.08 at most with a finer k-mesh (15 holes, in PBEsol); by 0.03 eV on average and 0.13 at most with a cutoff of 600 eV and exact projectors (9 holes, in r²SCAN). Between our thin slabs of one compound, the distance of the substrate's own lines from each other varies by up to about 0.4 eV (0.7 in SrTiO₃). No shift of a surface species from a free molecule was checked against measurements, and such a one also has the error of the face's vacuum level. The lines are for this coverage, and include the field of the species in the other cells. In three PBEsol tests outside metals, a quarter of the coverage moved a line by 0.14 to 0.37 eV, or 14 to 27% of the species' change to the vacuum level. A line also depends on its structure: bonds 0.02 Å shorter moved one molecule's Hf 4f by 0.22 eV.", "substrate": {"about": "Its own lines are of a hole on one atom near the clean slab's middle, which is only 5 Å under its outermost atoms, moved by their initial-state shifts to the mean of that element's atoms there.", "binding_energy_eV": {"Al 2p3/2": {"r²SCAN": 79.2, "HSE06": 79.16, "PBEsol": 78.93}, "O 1s": {"r²SCAN": 536.03, "HSE06": 535.99, "PBEsol": 536.04}}, "standard_deviation_of_those_atoms'_levels_in_r²SCAN_eV": {"Al": 0.38, "O": 0.44}, "electronic_permittivity_in_the_slab's_middle_in_r²SCAN": 2.8, "change_of_the_vacuum_level_from_the_clean_face's_in_r²SCAN_eV": 0.78}, "lines": [{"line": "Si 2p3/2", "atom": "Si1", "which_is": "Si in SiCl2, bonded to 2 Cl, and to O of the surface", "atoms_like_it_with_itself": 1, "bond_lengths_ang": {"Cl": [2.12, 2.21], "surface O": [1.81]}, "height_over_the_clean_face's_outermost_heavy_atom_ang": 0.7, "binding_energy_eV": {"r²SCAN": 106.62, "HSE06": 106.74, "PBEsol": 106.59}, "shifts": [{"from": "free SiCl2's Si bonded to 2 Cl", "eV": {"r²SCAN": -2.61, "HSE06": -2.69, "PBEsol": -2.64}, "initial-state_part_in_r²SCAN_eV": -1.38, "final-state_part_in_r²SCAN_eV": -1.23}], "in_r²SCAN": {"bader_charge_without_and_with_the_hole_e": [1.58, 1.55], "species'_gain_of_bader_electrons_with_the_hole": 0.29, "correction_for_the_hole's_images_already_included_eV": 3.09}}, {"line": "Cl 2p3/2", "atom": "Cl2", "which_is": "Cl in SiCl2, bonded to Si", "atoms_like_it_with_itself": 2, "bond_lengths_ang": {"Si": [2.12]}, "height_over_the_clean_face's_outermost_heavy_atom_ang": 2.4, "binding_energy_eV": {"r²SCAN": 203.87, "HSE06": 203.84, "PBEsol": 203.87}, "shifts": [{"from": "free SiCl2's Cl bonded to Si", "eV": {"r²SCAN": -2.26, "HSE06": -2.26, "PBEsol": -2.28}, "initial-state_part_in_r²SCAN_eV": -1.42, "final-state_part_in_r²SCAN_eV": -0.84}], "in_r²SCAN": {"bader_charge_without_and_with_the_hole_e": [-0.77, 0.01], "species'_gain_of_bader_electrons_with_the_hole": 0.13, "range_of_the_like_atoms'_initial-state_shifts_from_this_one_eV": [0.0, 0.06], "correction_for_the_hole's_images_already_included_eV": 3.24}}, {"line": "O 1s", "atom": "O3", "which_is": "surface O bonded to H and Al, and to Si of the species", "atoms_like_it_with_itself": 1, "bond_lengths_ang": {"H": [0.97], "Al": [1.84], "species Si": [1.81]}, "height_over_the_clean_face's_outermost_heavy_atom_ang": -0.1, "binding_energy_eV": {"r²SCAN": 538.31, "HSE06": 538.26, "PBEsol": 538.23}, "shifts": [{"from": "the substrate's own line", "eV": {"r²SCAN": 2.28, "HSE06": 2.27, "PBEsol": 2.19}, "initial-state_part_in_r²SCAN_eV": 1.68, "final-state_part_in_r²SCAN_eV": 0.6}], "in_r²SCAN": {"bader_charge_without_and_with_the_hole_e": [-1.51, null], "correction_for_the_hole's_images_already_included_eV": 3.01}}, {"line": "O 1s", "atom": "O4", "which_is": "surface O bonded to H and 2 Al", "atoms_like_it_with_itself": 1, "bond_lengths_ang": {"H": [1.0], "Al": [1.78, 1.8]}, "hydrogen_bonds": ["donated to O, 1.74 Å from the H"], "height_over_the_clean_face's_outermost_heavy_atom_ang": -2.5, "binding_energy_eV": {"r²SCAN": 538.08, "HSE06": 538.06, "PBEsol": 537.97}, "shifts": [{"from": "the substrate's own line", "eV": {"r²SCAN": 2.05, "HSE06": 2.07, "PBEsol": 1.92}, "initial-state_part_in_r²SCAN_eV": 1.46, "final-state_part_in_r²SCAN_eV": 0.59}], "in_r²SCAN": {"bader_charge_without_and_with_the_hole_e": [-1.61, -0.98], "correction_for_the_hole's_images_already_included_eV": 2.72}}, {"line": "O 1s", "atom": "O5", "which_is": "surface O bonded to 3 Al", "atoms_like_it_with_itself": 1, "bond_lengths_ang": {"Al": [1.78, 1.8, 1.91]}, "hydrogen_bonds": ["accepted from O, 1.74 Å from the H"], "height_over_the_clean_face's_outermost_heavy_atom_ang": -2.9, "binding_energy_eV": {"r²SCAN": 535.93, "HSE06": 535.89, "PBEsol": 535.99}, "shifts": [{"from": "the substrate's own line", "eV": {"r²SCAN": -0.1, "HSE06": -0.1, "PBEsol": -0.05}, "initial-state_part_in_r²SCAN_eV": -0.17, "final-state_part_in_r²SCAN_eV": 0.07}], "in_r²SCAN": {"bader_charge_without_and_with_the_hole_e": [-1.64, -0.94], "correction_for_the_hole's_images_already_included_eV": 2.71}}], "agreement_of_the_functionals": {"shifts_whose_sign_they_agree_on": 4, "shifts_whose_sign_they_disagree_on": 0, "other_shifts_within_0.1_eV_of_zero_in_one_or_more": 1, "their_mean_span": "0.08 eV, or 4% of the shifts' mean size"}, "clean_face's_top_atoms'_binding_energies_in_r²SCAN_eV": ["O bonded to H and 2 Al, 1.3 Å deep: 537.32", "O bonded to H and 2 Al, 2.4 Å deep: 537.54", "O bonded to H and Al, 0.0 Å deep: 536.31", "O bonded to H and Al, 0.5 Å deep: 537.19", "O bonded to H and 3 Al, 2.9 Å deep: 537.35", "O bonded to 3 Al, 2.8 Å deep: 535.97", "O bonded to 3 Al, 2.8 Å deep: 536.76", "O bonded to 2 Al, 2.5 Å deep: 535.84"], "structure": {"about": "In Å, with z along the outward normal. The atoms with lines are numbered, and the rest of the species and the slab's nearest atoms follow.", "cell_ang": [[10.363, 0.0, 0.0], [-0.074, 10.699, 0.0], [0.0, 0.0, 24.0]], "atoms": ["Si1 0.00 0.00 0.00", "Cl2 0.71 1.14 1.64", "O3 -0.82 1.42 -0.77", "O4 2.17 2.65 -3.20", "O5 -0.29 1.78 -3.62", "Cl 1.78 0.14 -1.30", "H -0.49 2.28 -0.46", "H 1.27 2.25 -3.02", "Al -1.08 3.28 -4.16", "Al 1.82 4.31 -3.71", "Al -0.04 0.12 -4.27", "Al 3.06 1.44 -4.19", "Al -1.70 1.39 -2.39", "O -1.40 -0.29 -3.06", "H 3.33 -1.52 -2.20", "O -2.16 3.09 -2.62", "O 0.13 4.44 -3.43", "O 4.05 2.50 -5.18", "O 1.85 0.37 -4.74", "H -1.70 -2.13 -0.49", "O -1.06 0.21 -5.79", "O -3.24 0.48 -1.77", "O 2.04 4.55 -5.44", "O 3.07 5.45 -3.13", "O -0.72 3.46 -6.03", "O 4.62 0.80 -3.50", "O -3.18 1.97 -4.77", "O 3.44 -1.75 -3.14", "H -3.92 0.77 -1.17", "O 2.75 -3.22 -1.33"]}, "run_times": ["the ground state of a slab in VASP, in PBEsol and then r²SCAN and then HSE06, with its answer to a field (114 atoms): 690 s on 16 vCPUs (Intel Xeon).", "a core hole of a slab in VASP, in PBEsol and then r²SCAN and then HSE06, 5 runs (114 atoms): 368 to 577 s each on 16 vCPUs (AMD EPYC)."]}